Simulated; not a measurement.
{"formula": "CoO2", "space_group": "C2/m", "property": "refractive index and optical absorption", "method": {"name": "r²SCAN+U by independent particles, moved to HSE06's gap, without excitons, local fields, phonons or spin–orbit coupling", "program": "dft", "known_error": "We have no test on magnets, and in our tests on 54 other crystals with direct gaps over 1.2 eV, it missed the refractive index measured below the gap by 3% on average."}, "notes": ["In a magnet one shift for all transitions is crude, and those within an ion's own shell, which colour many such crystals, are missing.", "The onsets share the error of HSE06's gap. In our tests on 44 magnetic insulators of 3d metals, HSE06 missed the measured gap, mostly an edge of absorption, by 0.7 eV on average, and was usually too wide.", "Coordinates of k are in the reciprocal axes of the conventional cell.", "The remaining notes are on the crystal's structure and ground state.", "In our tests on oxides, the gap in r²SCAN with a U missed measured ones by 0.5 eV on average, and was about as often too wide as too narrow.", "r²SCAN+U can choose the wrong magnetic order, or give one to a crystal that really has none."], "caution": "The crystal's structure or ground state is in some doubt; see the notes after the results.", "structure": {"cell": {"a": 13.177, "b": 2.846, "c": 9.238, "beta": 133.54}, "sites": [["Co", "4i", 0.1486, 0, 0.4803], ["Co", "4i", 0.3363, 0, 0.182], ["O", "4i", 0.0408, 0, 0.7162], ["O", "4i", 0.2924, 0, 0.9439], ["O", "4i", 0.3402, 0, 0.6413], ["O", "4i", 0.3478, 0, 0.3879]], "relaxed_in": "r²SCAN+U (U = 2.3 eV on Co)", "starting_structure": "a calculated one from the Materials Project"}, "values": {"refractive_index_at_long_wavelengths": 2.89, "electronic_permittivity": 8.37, "refractive_index_at_589_nm": 3.47, "refractive_index_at_589_nm_by_polarisation": {"at 4° from c": 3.3, "along b": 3.45, "nearly perpendicular to the bc plane": 3.64}, "birefringence_at_long_wavelengths": 0.124, "birefringence_at_589_nm": 0.333, "abbe_number": null, "onset_of_direct_absorption_at_1_per_μm_eV": 2.33, "onset_above_band_gap_eV": 0.22, "onset_of_direct_absorption_at_10_per_μm_eV": 2.35, "direct_absorption_at_589_nm_per_μm": 0, "efficiency_of_an_ideal_solar_cell_0.5_μm_thick_by_direct_absorption_percent": 14.2}, "ground_state": {"method": "r²SCAN+U", "program": "dft", "energy_above_hull_meV_per_atom": 159, "magnetic_order": "antiferromagnetic"}, "notes_on_the_results": {"notes": ["Every transition is moved up by 1.14 eV, which makes the least direct gap 2.33 eV, as in HSE06. The band gap in HSE06 is 2.11 eV, and without phonons nothing is absorbed between the two.", "The transition across r²SCAN+U's least direct gap, at a point near k = (0.11, 0.44, 0.33), is weak: its Kane energy 2|p|²/m is 0.12 eV, as a mean over polarisations. No transition at that point up to 3.0 eV higher has a mean Kane energy of 1 eV. But absorption is strong just above that gap, so the transition across the least direct gap doesn't describe the edge.", "Up to 9 eV, the mean ε₂, smoothed by 0.1 eV, has peaks of 9.5 at 3.2 eV and 12 at 4.6 eV.", "The mean index rises by 0.8285 from 656 to 486 nm, for an Abbe number of 3.0, which doesn't count, since the crystal absorbs at or near those wavelengths.", "Sunlight (AM1.5G) offers 12.4 mA/cm² above the band gap of 2.11 eV, of which a film 500 nm thick on a mirror, with no reflection at its front, absorbs 8.6 by direct transitions. With only the radiative loss of a perfect absorber with that gap, a film's efficiency would be 14.2%.", "The remaining notes are on the crystal's structure and ground state.", "The crystal's relaxation began in space group I4/m with 12 atoms in the primitive cell, and didn't keep that symmetry.", "Another structure of this formula, one from our own calculations in space group Pnnm, lies 30 meV per atom below the crystal."]}, "run_times": {"this_property": ["HSE06 single point with band energies, with its SCF unconverged (12 atoms, 81 k-points, bands at 11 k-points, spin-polarised): 34 s on 16 vCPUs (AMD EPYC).", "HSE06 single point with band energies (12 atoms, 81 k-points, bands at 11 k-points, spin-polarised): 4.0 min on 16 vCPUs (AMD EPYC).", "r²SCAN+U single point with independent-particle optics (12 atoms, 324 k-points, 162-point k-mesh for the optics, 109 bands, k·p interpolation between the k-points, spin-polarised): 93 s on 16 vCPUs (Intel Xeon).", "r²SCAN+U single point with independent-particle optics (12 atoms, 324 k-points, 1 k-point for the optics, 36 empty bands, spin-polarised): 81 s on 16 vCPUs (Intel Xeon).", "Together these used 2.0 vCPU-hours."]}}